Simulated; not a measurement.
{"formula": "C26H16F8P2", "space_group": "P-1", "property": "relaxed structure and formation energy", "method": {"name": "r²SCAN+rVV10", "program": "dft", "known_error": "On molecular and organic crystals with hydrogen in our tests, none with a Hubbard U, it put 14 formation energies 0.1 eV per atom below their measured enthalpies, and made volumes 5% too small, on average. Its competing phases and elements may have used any of our builds. Put on one zero, their energies agreed within 0.13 meV per atom in nine of ten, but about one magnetic run in fifty ended in another state."}, "notes": ["The hull is built from a list of measured and predicted phases of these elements, in the same method. Most of those were relaxed by a learned potential and then loosely by DFT, which in a few left the potential's cell as it was.", "The formation energy leaves out zero-point energy, which matters with so much hydrogen.", "The cohesive energy is relative to free atoms, and not to free molecules.", "An organic compound can lie far above the hull and still keep, since its bonds change only over high barriers.", "The groups are judged by their atoms' distances, and leave out bonds to metals.", "A label such as C1 counts that element's sites, in the structure's order.", "The formation energy is relative to graphite, H₂ molecules, black P (measured enthalpies usually start from red P or else from white P, which lies higher) and F₂ molecules.", "Our list of phases has no other structure of this formula, so none was compared.", "In a crystal of molecules, the gap in r²SCAN+rVV10 was typically 35 to 45% narrower than by G₀W₀ in our tests."], "caution": "Some of these results are doubtful; see the notes after them.", "structure": {"cell": {"a": 7.203, "b": 8.954, "c": 9.18, "alpha": 111.54, "beta": 97.36, "gamma": 96.13}, "sites": [["C", "2i", 0.0055, 0.29, 0.0211], ["C", "2i", 0.0063, 0.9577, 0.199], ["C", "2i", 0.0901, 0.8649, 0.0773], ["C", "2i", 0.1699, 0.0907, 0.7695], ["C", "2i", 0.1825, 0.3461, 0.9984], ["C", "2i", 0.2013, 0.6332, 0.4568], ["C", "2i", 0.2599, 0.2456, 0.8758], ["C", "2i", 0.2151, 0.4793, 0.4532], ["C", "2i", 0.2628, 0.7762, 0.5919], ["C", "2i", 0.292, 0.4652, 0.5931], ["C", "2i", 0.347, 0.7537, 0.7262], ["C", "2i", 0.3601, 0.6027, 0.7315], ["C", "2i", 0.4755, 0.051, 0.5802], ["H", "2i", 0.0576, 0.6322, 0.8842], ["H", "2i", 0.1634, 0.3741, 0.344], ["H", "2i", 0.2266, 0.9138, 0.0612], ["H", "2i", 0.2599, 0.4663, 0.0737], ["H", "2i", 0.2981, 0.3453, 0.594], ["H", "2i", 0.4248, 0.9509, 0.3206], ["H", "2i", 0.4822, 0.1775, 0.5927], ["H", "2i", 0.4229, 0.5945, 0.8413], ["P", "2i", 0.2278, 0.97, 0.5771], ["F", "2i", 0.1017, 0.1073, 0.2958], ["F", "2i", 0.1225, 0.6453, 0.3209], ["F", "2i", 0.434, 0.3047, 0.8591], ["F", "2i", 0.4198, 0.8866, 0.859]], "relaxed_in": "r²SCAN+rVV10", "before_relaxation": {"source": "a measured one from the Crystallography Open Database", "space_group": "P-1", "cell": {"a": 7.372, "b": 9.458, "c": 9.846, "alpha": 117.15, "beta": 93.32, "gamma": 98.07}, "sites": [["C", "2i", 0.0047, 0.2855, 0.022], ["C", "2i", 0.0068, 0.957, 0.2063], ["C", "2i", 0.0851, 0.8695, 0.0779], ["C", "2i", 0.1577, 0.0957, 0.7572], ["C", "2i", 0.1674, 0.3475, 0.9932], ["C", "2i", 0.2145, 0.6401, 0.49], ["C", "2i", 0.2396, 0.2525, 0.8635], ["C", "2i", 0.2464, 0.5105, 0.5099], ["C", "2i", 0.2783, 0.7986, 0.6043], ["C", "2i", 0.3389, 0.5336, 0.6408], ["C", "2i", 0.3765, 0.8147, 0.7353], ["C", "2i", 0.4071, 0.6863, 0.7567], ["C", "2i", 0.4632, 0.0579, 0.5722], ["H", "2i", 0.0461, 0.6508, 0.8865], ["H", "2i", 0.1969, 0.4069, 0.4233], ["H", "2i", 0.2009, 0.9124, 0.0586], ["H", "2i", 0.2324, 0.454, 0.0654], ["H", "2i", 0.3543, 0.4363, 0.6446], ["H", "2i", 0.4573, 0.9293, 0.3406], ["H", "2i", 0.4661, 0.1625, 0.5784], ["H", "2i", 0.472, 0.6926, 0.8472], ["P", "2i", 0.2264, 0.9645, 0.5706], ["F", "2i", 0.0979, 0.1087, 0.3058], ["F", "2i", 0.1218, 0.6183, 0.3568], ["F", "2i", 0.4027, 0.3188, 0.8414], ["F", "2i", 0.445, 0.9665, 0.8489]]}}, "values": {"formation_energy_eV_per_atom": -0.3, "energy_above_hull_meV_per_atom": 321, "cohesive_energy_eV_per_atom": 5.15, "band_gap_eV": 3.23, "gap_is_direct": false, "least_direct_gap_eV": 3.33, "density_g_per_cm3": 1.67, "volume_Å3_per_atom": 10.36, "magnetic_order": "none", "covalent_groups_of_non_metals_per_formula_unit": {"C26H16F8P2": 1}, "dimensions_of_bonding": 0, "is_polar": false, "nearest_neighbours_Å": {"C–H": 1.08, "C–F": 1.35, "C–C": 1.38, "C–P": 1.83}, "neighbours": {"C1, C3, C5, C8, C10 and C12": "1 H at 1.08 Å and 2 C at 1.38 to 1.39 Å (C–C–C 118 to 121°)", "C2, C6, C7 and C11": "1 F at 1.35 to 1.36 Å and 2 C at 1.38 to 1.40 Å", "C4 and C9": "2 C at 1.39 to 1.40 Å (114 to 115° apart) and 1 P at 1.83 Å", "C13": "2 H at 1.09 Å (108° apart), 1 C at 1.53 Å and 1 P at 1.85 Å (C–C–P 107°)", "H1, H2, H3, H4, H5, H6, H7 and H8": "1 C at 1.08 to 1.09 Å", "P": "3 C (2 at 1.83 and 1 at 1.85 Å)", "F1, F2, F3 and F4": "1 C at 1.35 to 1.36 Å"}, "lowest_mixture_of_other_formulas": [{"formula": "C", "share_of_atoms": 0.423}, {"formula": "CH4", "space_group": "I-43m", "share_of_atoms": 0.385, "formation_energy_eV_per_atom": -0.258, "structure_is_from": "the Materials Project"}, {"formula": "PF5", "space_group": "P6_3/mmc", "share_of_atoms": 0.185, "formation_energy_eV_per_atom": -2.827, "structure_is_from": "the Materials Project"}, {"formula": "P", "share_of_atoms": 0.008}], "energy_above_that_mixture_meV_per_atom": 321}, "measured": ["The calculation began from the structure of COD 7028178 (Fawcett et al., Journal of the Chemical Society, Dalton Transactions, 1998, doi:10.1039/a800515j)."], "notes_on_the_results": {"notes": ["DFT reaches this structure both by itself and after a learned potential has taken the relaxation's first steps. No distortion of lower symmetry was looked for, except any that an order of spins or orbitals brings, so the crystal may be unstable against one.", "The crystal's relaxation moved far from the starting structure.", "Its volume ends 10% smaller and its cell's c ends 7% shorter than in the measured structure from which it began. The calculation leaves out thermal and zero-point expansion.", "The strongest bonds, judged by their lengths, form separate C₂₆H₁₆P₂F₈ groups, and the shortest contact between those is H–H at 2.10 Å. Between atoms other than H it is F–F at 2.65 Å.", "No moments survive from a start with parallel spins.", "The band gap is indirect, from Γ to the zone-boundary point k = (0.5, 0.5, −0.5). The least direct gap lies at a point near k = (0.07, 0.23, −0.25). Here k is in the reciprocal axes of the conventional cell."]}, "run_times": {"relaxation_and_ground_state": ["The learned potential PET-MAD, first guess at the structure, which DFT may not use (52 atoms): 36 s on 4 vCPUs (AMD EPYC).", "r²SCAN+rVV10 single point, 2 runs (52 atoms, 18 k-points, spin-polarised): 11 to 18 s each on 16 vCPUs (AMD EPYC).", "r²SCAN+rVV10 relaxation, 6 runs (52 atoms): from 8 s (18 k-points, 2 steps) to 48 s (18 k-points, 18 steps) on 16 vCPUs (AMD EPYC), summing to 2.1 min.", "r²SCAN+rVV10 single point with band energies, 3 runs (52 atoms, 24 k-points): from 7 s (bands at 15 k-points) to 30 s (bands at 107 k-points) on 16 vCPUs (AMD EPYC), summing to 59 s.", "Together these used 60 vCPU-minutes."]}}